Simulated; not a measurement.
{"formula": "CoNi2", "space_group": "Pnma", "property": "electric field gradients and quadrupole couplings", "method": {"name": "r²SCAN", "program": "our DFT code", "known_error": "In our tests on 74 crystals, none a known magnet or with a U, 83 quadrupole couplings lay typically 10% from the measured ones, but small ones can be far off, and in four salts with nearly degenerate d orbitals Fe's Mössbauer splittings were mostly 1.6 to 3 times too large."}, "notes": ["The gradients are for atoms at rest. Vzz is the tensor's principal value of largest size. A coupling is the size of eQVzz/h, for the isotope's tabulated quadrupole moment Q (Stone, IAEA, INDC(NDS)-0833, 2021). A site's number counts its element's sites in the structure's order.", "The gradients are those of the magnetic state, whose order, uneven filling of the orbitals or slight distortion can give a site a gradient or an asymmetry that the structure's symmetry forbids. Where it makes a site's atoms differ, the largest is given. An NQR line leaves out the hyperfine field of that order, which would split it.", "The remaining notes are on the crystal's structure and ground state.", "r²SCAN puts the magnetic metals Cr, Fe and Co too low in energy beside many of their compounds, so one that has been made can seem unstable, most of all where that element is among its competing phases.", "r²SCAN can give a metal moments that are too large, or that the real one lacks, and can choose the wrong order."], "caution": "Some of these results are doubtful; see the notes after them.", "structure": {"cell": {"a": 4.941, "b": 3.461, "c": 7.424}, "sites": [["Co", "4c", 0.1178, 0.25, 0.0784], ["Ni", "4c", 0.1205, 0.25, 0.4145], ["Ni", "4c", 0.1338, 0.25, 0.7497]], "relaxed_in": "r²SCAN", "starting_structure": "a calculated one from the Alexandria database"}, "values": {"sites": {"Co": {"Vzz_1e21_V_per_m2": -1.28, "asymmetry": 0.09, "Vzz_axis": "at 88° to its shortest bond (to Co)", "isotope": "59Co", "quadrupole_coupling_size_MHz": 13.0, "highest_NQR_line_MHz": 2.78}, "Ni1": {"Vzz_1e21_V_per_m2": -1.51, "asymmetry": 0.11, "isotope": "61Ni", "quadrupole_coupling_size_MHz": 5.91, "highest_NQR_line_MHz": 2.96}, "Ni2": {"Vzz_1e21_V_per_m2": 0.96, "asymmetry": 0.95, "isotope": "61Ni", "quadrupole_coupling_size_MHz": 3.75, "highest_NQR_line_MHz": 2.14}}}, "ground_state": {"method": "r²SCAN", "program": "our DFT code", "energy_above_hull_meV_per_atom": 10, "magnetic_order": "ferromagnetic"}, "notes_on_the_results": {"notes": ["Among the atoms of Co, Vzz lies along 2 different directions.", "By Löwdin's projections, Co's d orbitals hold 7.73 electrons, and dxy + dx²−y² − (dxz + dyz)/2 − dz² is −0.05, with z along the axis of Vzz. These counts move charge from anions to cations, so they compare only between sites with like neighbours, and to about 0.03 electron. A positive imbalance makes Vzz more positive, but uneven p orbitals, which aren't counted, often outweigh it.", "The gradient at Ni1 and Ni2 is less sure than the known error says. In our repeats of gradients over 0.3 × 10²¹ V/m² that passed our other checks, our DFT code's and VASP's sizes differed by over a quarter at 17 of 48 sites of Ni and 12 of 44 of Ir, against 4% of all others.", "At Ni1 and Ni2, a coarser mesh of k-points may change the gradient by up to a quarter, or by 0.04 × 10²¹ V/m² where it is small.", "Where the asymmetry is near 1, Vzz's sign and axis say little."]}, "run_times": {"this_property": ["Our DFT code, r²SCAN single point with electric field gradients, 2 runs (12 atoms, spin-polarised): 50 s (700 k-points) and 3.7 min (1,404 k-points) on 16 vCPUs.", "Our DFT code, r²SCAN single point (12 atoms, 700 k-points, spin-polarised): 2.4 min on 16 vCPUs (Intel Xeon).", "Together these used 1.8 vCPU-hours."]}}